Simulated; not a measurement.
{"formula": "La3Rh3Zn", "space_group": "Cmcm", "property": "plasma frequency and Fermi velocity", "method": {"name": "r²SCAN", "program": "The DFT code and BoltzTraP2 26.3.1", "known_error": "In our tests on 28 metals, its plasma frequencies missed the measured ones by 13% in the median and were mostly too high, most of all in the magnets Fe and FeSn, at 1.7 and 2.6 times the measured."}, "notes": ["BoltzTraP2 interpolated the bands from 836 irreducible k-points. The sums over the Fermi surface are at 300 K, without spin–orbit coupling. The plasma frequency is Drude's, unscreened. All electrons are taken to have one mean free path λ, which isn't calculated. Correlations that make electrons heavier are left out."], "values": {"plasma_frequency_eV": 2.47, "rms_fermi_velocity_1e5_m_per_s": 2.92, "resistivity_times_mean_free_path_1e-16_ohm_m2": 25.4, "lowest_plasma_frequency_eV": 1.94, "highest_plasma_frequency_eV": 3.11, "resistivity_times_mean_free_path_along_best_axis_1e-16_ohm_m2": 17.1, "resistivity_times_mean_free_path_along_worst_axis_1e-16_ohm_m2": 38.4}, "structure": {"cell": {"a": 4.158, "b": 11.096, "c": 13.651}, "sites": [["La", "4c", 0, 0.0365, 0.25], ["La", "8f", 0, 0.3041, 0.1054], ["Rh", "4c", 0, 0.7605, 0.25], ["Rh", "8f", 0, 0.4144, 0.5857], ["Zn", "4a", 0, 0, 0]], "relaxed_in": "r²SCAN", "starting_structure": "a calculated one from the Alexandria database"}, "ground_state": {"method": "r²SCAN", "program": "dft", "energy_above_hull_meV_per_atom": 37, "magnetic_order": "none"}, "notes_on_the_results": {"notes": ["The plasma frequency is 3.11 eV along a, 2.18 along b and 1.94 along c, with a root mean square of 2.47. On their own k-mesh, these sums have 0.61 states per eV and atom at the Fermi level.", "The resistivity times λ is 17.1 × 10⁻¹⁶ Ω m² along a, 30.1 along b and 38.4 along c, with a harmonic mean of 25.4."]}, "run_times": {"this_property": ["r²SCAN single point with band energies, 7 runs (14 atoms, 180 k-points): from 13 s (bands at 60 k-points) to 60 s (bands at 836 k-points) on 16 vCPUs, summing to 4.8 min.", "BoltzTraP2, band interpolation and Boltzmann transport, 4 runs (14 atoms, 8 bands): from 3 s (60 irreducible k-points) to 6 s (836 irreducible k-points) on 4 vCPUs (AMD EPYC), summing to 16 s.", "Together these used 78 vCPU-minutes."]}}